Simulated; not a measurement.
{"material": "amorphous Ni₅₀Al₂₉B₁₂Si₉", "nominal_atomic_percent": {"Al": 29.0, "B": 12.0, "Ni": 50.0, "Si": 9.0}, "how_its_cells_were_made": "The learned potential PET-MAD-S 1.6 cooled 6 melts of about 100 atoms (starting temperature 2300 to 2900 K) at 64 to 80 K/ps, with its pressure corrected to DFT's, to 45% of their starting temperature, and then to 300 K in a few ps. VASP, in r²SCAN at one k-point, without spin, then relaxed each glass's atoms and volume at 0 K. So fast a quench leaves more disorder than a real glass has, and the composition may really crystallise or unmix.", "cells": 6, "density": {"method": "The volume that VASP's r²SCAN gave after the learned potential's quench.", "known_error": "Against 31 measured amorphous metals it was 3% high on average, and its root-mean-square error in a change was 9%.", "g_per_cm3": 6.03}, "resistivity": {"method": "Calculated by the Kubo–Greenwood formula, in r²SCAN without spin, by our plane-wave PAW DFT code, at 500 eV on a shifted 3×3×3 mesh. The formula's delta function is broadened to a half-width of 0.1 eV at 1/e of its height. The cells' conductivities are averaged over the axes and then over the cells. The structure is VASP's relaxed one, with no thermal motion, so the temperature enters only by the Fermi function. Spin–orbit coupling, localisation beyond the cell, and a real sample's impurities, voids and surfaces are left out.", "known_error": "It narrowly missed our bar on 93 measured amorphous metals with under 40% of Mn, Fe and Co. It was about 10% low on average, and the root-mean-square error of the logarithm was 26% (32% among films), against 53% for one constant. By a split made afterwards, the 71 that are based on transition metals give 21% against 28%, with 83% of clearly different pairs in the right order, where our bar is 85%. All ten that measure over 300 µΩ cm came out at 0.4 to 0.7 of that. Only one of the 93 held nitrogen, and none was a boride or phosphide of an early transition metal.", "numerical_tests": "In tests on other cells, a 4×4×4 mesh moved seven resistivities by −2 to +7%. In PBEsol, 200 atoms moved three glasses' by about 1%, and raised a better conductor's by 19%. Our own sum on VASP's matrix elements agreed within 3% in three cells, in r²SCAN and PBEsol.", "cautions": ["Some of these results are doubtful; see the notes after them."], "at_300_k_microohm_cm": 174.0, "its_standard_error_over_the_cells": 6.0, "by_cell_microohm_cm": {"1": 167.0, "2": 165.0, "3": 175.0, "4": 162.0, "5": 194.0, "6": 189.0}, "at_other_broadenings_microohm_cm": {"0.05 eV": 198.0, "0.2 eV": 169.0, "0.4 eV": 168.0}, "notes_on_the_results": {"cautions": ["In cell 2, Bragg reflections are stronger than in most of our glasses, and such partial order can lower the resistivity.", "In cell 1, the program found no broadening at which the conductivity is level at 300 K.", "Among the checked alloys that were calculated at 100 to 200 µΩ cm, one constant did as well as this method (22%), so a small difference from another such alloy may not be real."]}}, "thermal_conductivity": {"method": "The electrons' part is from the same Kubo–Greenwood sums, in r²SCAN without spin, by our plane-wave PAW DFT code. The vibrations' part is by the harmonic theory of Allen and Feldman, in r²SCAN without spin, by our plane-wave PAW DFT code. That relaxed the atoms of cells 1 and 2 again, and found the force constants by perturbation theory, at 500 eV and Γ with the levels smeared by 0.2 eV. They were interpolated to 4×4×4 wavevectors, and the theory's delta function was given a standard deviation of 0.77 to 0.8 meV. The structure is frozen at every temperature. Anharmonicity and the long free paths of sound waves are left out.", "known_error": "It failed our check on 17 totals from laboratories, with a root-mean-square error of the logarithm of 44%, against 42% for a guess from one resistivity for all. Without one paper's three Fe–Sn films, whose values are indirect, those are 27 and 39%. By a split made afterwards, the seven non-magnetic ones, all bulk glasses of Zr or Pd, give 9 and 15%, but are too few to judge by. The electrons' part has the resistivity's error. In five non-magnetic glasses the vibrations' part was 0.4 to 0.8 of what the measured total leaves after the Wiedemann–Franz law. Only room temperature was compared.", "total_at_300_k_w_per_m_k": 4.99, "electrons_part_at_300_k_w_per_m_k": 4.23, "their_lorenz_number_v2_per_k2": 2.46e-08, "vibrations_part_at_300_k_w_per_m_k": 0.76, "total_by_temperature_w_per_m_k": {"100 K": 1.91, "150 K": 2.75, "200 K": 3.52, "250 K": 4.26, "300 K": 4.99, "400 K": 6.43, "500 K": 7.87, "600 K": 9.3}}, "thermopower": {"method": "The same Kubo–Greenwood sums, in r²SCAN without spin, by our plane-wave PAW DFT code.", "known_error": "It isn't converged in the mesh or the broadening, and halving or doubling that flipped its sign in about a third of 270 alloys. In three papers' nine glasses, eight of them based on Ca or Ga, its sign was right, and its root-mean-square error was 4 µV/K, against 6 for guessing zero. It didn't follow their changes with composition.", "at_300_k_microvolt_per_k": 0.0, "its_standard_error_over_the_cells": 2.0, "at_other_broadenings_microvolt_per_k": {"0.05 eV": -3.3, "0.2 eV": 2.8}}, "density_of_states": {"method": "Our sums over the same levels, in r²SCAN without spin, by our plane-wave PAW DFT code, each broadened by exp(−x²/s²) with s = 0.15 eV, and counting both spins.", "known_error": "It wasn't checked against measurements. A measured Sommerfeld coefficient is larger than the bare one, by the electrons' coupling to vibrations and spins.", "at_the_fermi_level_per_ev_and_atom": 0.34, "bare_sommerfeld_coefficient_mj_per_k2_and_mole_of_atoms": 0.8, "by_depth_below_the_fermi_level_per_ev_and_atom": {"0.5 eV": 0.51, "1 eV": 0.87, "1.5 eV": 1.56, "2 eV": 1.6, "2.5 eV": 1.45, "3 eV": 1.48, "3.5 eV": 1.17, "4 eV": 0.78, "4.5 eV": 0.58, "5 eV": 0.45, "5.5 eV": 0.36, "6 eV": 0.31, "6.5 eV": 0.27, "7 eV": 0.23, "7.5 eV": 0.21, "8 eV": 0.18}}, "thermodynamics": {"method": "Our harmonic sums over the modes of cells 1 and 2, in r²SCAN without spin, by our plane-wave PAW DFT code, at constant volume and with no part for electrons or spins.", "known_error": "They weren't checked against measurements. They leave out anharmonicity, expansion, the glass transition and the configurational entropy.", "heat_capacity_j_per_g_k": {"100 K": 0.258, "150 K": 0.375, "200 K": 0.447, "250 K": 0.493, "300 K": 0.522, "400 K": 0.556, "500 K": 0.573, "600 K": 0.583}, "vibrational_entropy_at_300_k_j_per_k_and_mole_of_atoms": 24.6, "zero_point_energy_mev_per_atom": 49.4}, "run_times": ["r²SCAN ground state and Kubo–Greenwood sums in our DFT code, 6 runs (98 to 102 atoms): 116 to 166 s each on 16 vCPUs (AMD EPYC).", "r²SCAN relaxation, perturbation theory and Allen–Feldman sums in our DFT code, 2 runs (98 to 102 atoms): 384 to 454 s each on 16 vCPUs (AMD EPYC)."]}